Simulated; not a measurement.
{"reaction": "AlCl2(Me-amd) → AlCl(Me-amd) + Cl", "what": "Loss of Cl from dichloro(N,N'-dimethylacetamidinato)aluminium as a radical, in the gas", "ligands": {"Me-amd": "N,N'-dimethylacetamidinato"}, "about": "Each species is calculated as one uncharged molecule in vacuum, in its lowest form found, whatever its form in a real solid, liquid or vapour. Molecules are chosen to fill series, and some have never been made.", "series": ["Loss of Cl from MCl2(Me-amd) as a radical, in the gas", "Loss of Cl from AlCl2Z as a radical, in the gas"], "method": {"program": "The DFT code, in Gaussian basis sets, with all electrons and scalar relativity (X2C).", "structures": "Shapes, conformers and spins were searched with the learned potential OrbMol-v2. The lowest few of each spin were then relaxed in PBE0-D3(BJ), which also gave the harmonic vibrations. That used x2c-TZVPPall on C and H, and the energies' basis on other atoms.", "energies": "Single points on those structures, each with a search for lower electronic states, in x2c-TZVPPall (quadruple zeta from K on) with added diffuse functions, and with no counterpoise correction. Open shells are unrestricted, and so is a singlet where that lowers it. Each species has the spin that is lowest in ωB97M-V, which is the main method. ωB97M(2) is a double hybrid.", "CCSD(T)": "On restricted Hartree–Fock orbitals, in x2c-TZVPPall, plus MP2's change on going to x2c-QZVPPall with added diffuse functions. Hf to Hg instead have cc-pwCVTZ-PP and cc-pwCVQZ-PP, with core potentials. The valence is correlated, with any shells just under it, and the rest is frozen. It isn't extrapolated to a complete basis.", "thermal_terms": "An ideal gas at 1 bar, of rigid rotors with PBE0-D3(BJ)'s unscaled harmonic vibrations. The entropy of modes under about 100 cm⁻¹ is damped by Grimme's formula. Only one conformer counts, so entropies and free energies of floppy molecules are rough. All the methods share these terms, and the spin–orbit shift.", "charges_and_bond_orders": "Intrinsic charges and spin populations come from the DFT code's own form of intrinsic atomic orbitals, and bond orders are Wiberg–Mayer indices in similar orbitals.", "spin_orbit_coupling": "Only degenerate radicals' first-order lowering is counted, from their PBE0 orbitals, or for a free atom from the DFT code's built-in PBE atom."}, "check_against_measurements": "This reaction counts as unchecked, as the check had too few cases like it. On 36 measured main-group bond enthalpies (nearly all to H, halogens or alkyls, and none of them to Ga or In), ωB97M-V is off by a mean of 10 kJ/mol (3.1%), and passes the marks that were set beforehand.", "check_of_the_search": "Of 139 random reactions that were searched again, with 2.5 times the effort and other random starts, 0 of 263 species and 2 of 32 saddles came out over 4 kJ/mol lower. The largest fall in a barrier was 41 kJ/mol (13%). The reaction enthalpies moved by a mean of 0.1 kJ/mol (0.04%). That leaves out 1 whose repeat hadn't ended.", "doubts": ["Some of these results are doubtful; see the notes after them."], "products_less_reactants": {"enthalpy_at_298_K_kJ_per_mol": {"ωB97M-V": 531.3, "PBE0-D3(BJ)": 507.5, "r²SCAN-D4": 509.9, "ωB97M(2)": 519.4, "CCSD(T)": 515.2}, "agreement": "The 5 values agree on its sign. They span 24 kJ/mol, or 4% of ωB97M-V's.", "its_parts_kJ_per_mol": {"ωB97M-V electronic energy": 538.6, "spin–orbit shift": -3.7, "PBE0-D3(BJ) zero-point energy": -5.6, "heating to 298 K": 2.0}, "PBE0-D3(BJ)_entropy_at_298_K_J_per_mol_K": 141, "ωB97M-V_Gibbs_energy_at_1_bar_kJ_per_mol": {"298 K": 489, "500 K": 460, "700 K": 430}, "D3(BJ)_dispersion's_part_of_PBE0's_value_kJ_per_mol": 7.9}, "the_broken_bond_in_PBE0-D3(BJ)": {"ligand": "Cl", "distances_Å": {"Al–Cl": 2.108}, "bond_order": 0.89, "relaxed_force_constant_N_per_m": 237, "ligand's_intrinsic_charge_e": -0.41, "ligand's_Bader_charge_e": -0.84, "electronic_energy_to_part_the_unrelaxed_fragments_kJ_per_mol": 516, "their_relaxation_afterwards_kJ_per_mol": {"the rest": -3, "the ligand": 0}}, "ceilings_on_the_rate": {"method": "A rough ceiling, as no path was searched: the equilibrium constant, times the rate at which the two products would rejoin if every collision of hard spheres 5 Å across did so, and at most kT/h. A barrier to rejoining, a change of spin or the need to line up makes the real rate lower, perhaps by powers of ten. It's the forward rate alone, in the high-pressure limit, so a small molecule at a reactor's pressure can be far slower, and a surface far faster. The rates aren't checked against measurements, and an error of 10 kJ/mol changes one 8-fold at 300 °C. The methods share their entropies, whose error can be tenfold too, and isn't in the spread.", "200 °C": {"log10_of_the_rate_per_s": {"ωB97M-V": -41.3, "PBE0-D3(BJ)": -38.7, "r²SCAN-D4": -39.0, "ωB97M(2)": -40.0, "CCSD(T)": -39.6}, "spread_across_methods_in_powers_of_ten": 2.6, "in_ωB97M-V": {"set_by": "the products' parting", "ΔH_kJ_per_mol": 531, "log10_of_the_prefactor_of_exp(−ΔH/RT)_per_s": 17.3}}, "300 °C": {"log10_of_the_rate_per_s": {"ωB97M-V": -31.1, "PBE0-D3(BJ)": -28.9, "r²SCAN-D4": -29.1, "ωB97M(2)": -30.0, "CCSD(T)": -29.6}, "spread_across_methods_in_powers_of_ten": 2.2, "in_ωB97M-V": {"set_by": "the products' parting", "ΔH_kJ_per_mol": 531, "log10_of_the_prefactor_of_exp(−ΔH/RT)_per_s": 17.3}}, "400 °C": {"log10_of_the_rate_per_s": {"ωB97M-V": -23.9, "PBE0-D3(BJ)": -22.0, "r²SCAN-D4": -22.2, "ωB97M(2)": -23.0, "CCSD(T)": -22.7}, "spread_across_methods_in_powers_of_ten": 1.9, "in_ωB97M-V": {"set_by": "the products' parting", "ΔH_kJ_per_mol": 531, "log10_of_the_prefactor_of_exp(−ΔH/RT)_per_s": 17.3}}}, "species": [{"species": "AlCl2(Me-amd)", "name": "dichloro(N,N'-dimethylacetamidinato)aluminium", "formula": "C4H9AlCl2N2", "spin": "singlet", "starts_relaxed": {"by the learned potential": 24, "by DFT, until clearly higher": 1}, "in_PBE0-D3(BJ)": {"bonds_to_the_centre": [{"ligand": "Cl", "count": 2, "distances_Å": {"Al–Cl": 2.108}, "bond_order": 0.89, "relaxed_force_constant_N_per_m": 237, "ligand's_intrinsic_charge_e": -0.41}, {"ligand": "Me-amd", "count": 1, "binds": "by 2 of its 2 possible donor atoms", "distances_Å": {"Al–N": [1.894, 1.897]}, "sum_of_those_bonds'_orders": 0.98, "ligand's_intrinsic_charge_e": -0.28}], "angles_degrees": {"Cl–Al–Cl": [115], "Cl–Al–N": [116], "N–Al–N": [70]}, "centre's_charge_e": {"intrinsic": 1.09, "Bader": 2.46}, "dipole_moment_D": 6.61, "highest_filled_level_eV": -6.85, "orbital_gap_eV": 6.25, "zero_point_energy_kJ_per_mol": 355.9, "entropy_at_298_K_J_per_mol_K": 459, "strongest_harmonic_infrared_bands_[cm⁻¹,km/mol]": [[554, 201], [1440, 135], [1575, 105], [1594, 396], [3020, 136]], "atoms_Å": "Al 0.000 0.000 0.000; Cl -1.024 0.950 -1.579; Cl 0.928 1.291 1.385; C 2.135 -2.065 -1.158; N 0.983 -1.553 -0.471; C 0.100 -2.293 0.187; C 0.146 -3.772 0.321; N -0.843 -1.531 0.729; C -1.950 -2.041 1.485; H 1.863 -2.711 -1.998; H 2.702 -1.228 -1.560; H 2.800 -2.623 -0.492; H 0.363 -4.037 1.359; H -0.826 -4.201 0.074; H 0.906 -4.212 -0.318; H -1.628 -2.702 2.296; H -2.661 -2.591 0.858; H -2.486 -1.207 1.934"}}, {"species": "AlCl(Me-amd)", "name": "chloro(N,N'-dimethylacetamidinato)aluminium", "formula": "C4H9AlClN2", "spin": "doublet", "⟨S²⟩_in_ωB97M-V": 0.751, "starts_relaxed": {"by the learned potential": 24, "by DFT, until clearly higher": 1}, "in_PBE0-D3(BJ)": {"bonds_to_the_centre": [{"ligand": "Cl", "count": 1, "distances_Å": {"Al–Cl": 2.139}, "bond_order": 0.91, "relaxed_force_constant_N_per_m": 205, "ligand's_intrinsic_charge_e": -0.42}, {"ligand": "Me-amd", "count": 1, "binds": "by 2 of its 2 possible donor atoms", "distances_Å": {"Al–N": [1.922, 1.923]}, "sum_of_those_bonds'_orders": 1.04, "ligand's_intrinsic_charge_e": -0.29}], "angles_degrees": {"Cl–Al–N": [113], "N–Al–N": [69]}, "centre's_charge_e": {"intrinsic": 0.71, "Bader": 1.7}, "centre's_intrinsic_spin_population": 0.85, "dipole_moment_D": 5.76, "highest_filled_level_eV": -4.85, "orbital_gap_eV": 3.33, "zero_point_energy_kJ_per_mol": 350.3, "entropy_at_298_K_J_per_mol_K": 435, "strongest_harmonic_infrared_bands_[cm⁻¹,km/mol]": [[524, 112], [1438, 132], [1585, 332], [3013, 157], [3068, 58]], "atoms_Å": "Al 0.000 0.000 0.000; Cl 0.158 -1.544 1.472; C -0.094 -1.343 -2.911; N 0.390 -0.603 -1.783; C 1.522 0.087 -1.769; C 2.457 0.195 -2.923; N 1.706 0.664 -0.590; C 2.833 1.483 -0.252; H -1.020 -1.843 -2.630; H 0.612 -2.115 -3.231; H -0.315 -0.703 -3.772; H 1.914 0.163 -3.866; H 3.042 1.112 -2.871; H 3.151 -0.649 -2.908; H 3.781 0.951 -0.377; H 2.756 1.769 0.796; H 2.877 2.405 -0.842"}}, {"species": "Cl", "name": "chlorine atom", "formula": "Cl", "smiles": "[Cl]", "spin": "doublet", "⟨S²⟩_in_ωB97M-V": 0.752}], "notes_on_the_results": {"doubts": ["In PBE0-D3(BJ), AlCl(Me-amd) keeps 1 stray imaginary mode, of up to 47i cm⁻¹, which pushing the atoms that way didn't remove."]}, "run_times": ["search over shapes, conformers and spins, with the learned potential OrbMol-v2, 2 runs (17 to 18 atoms): 63 to 89 s each on 4 vCPUs (AMD EPYC).", "PBE0-D3(BJ) relaxations and vibrations, in the DFT code, 2 runs (17 to 18 atoms): 191 to 204 s each on 8 vCPUs (AMD EPYC).", "single points in four functionals, with PBE0's charges and bond orders, in the DFT code, 2 runs (17 to 18 atoms): 77 to 131 s each on 8 vCPUs (AMD EPYC).", "PBE0-D3(BJ) relaxations and vibrations, in the DFT code (1 atoms): 5 s on 4 vCPUs (Intel Xeon).", "single points in four functionals, with PBE0's charges and bond orders, in the DFT code (1 atoms): 7 s on 4 vCPUs (Intel Xeon).", "CCSD(T) in a triple-zeta basis, and MP2 in a quadruple-zeta one, in the DFT code (18 atoms): 411 s on 16 vCPUs (AMD EPYC).", "CCSD(T) in a triple-zeta basis, and MP2 in a quadruple-zeta one, in the DFT code, in which at least one calculation stopped for want of memory (17 atoms): 90 s on 16 vCPUs (AMD EPYC).", "CCSD(T) in a triple-zeta basis, and MP2 in a quadruple-zeta one, in the DFT code (17 atoms): 665 s on 32 vCPUs (AMD EPYC).", "CCSD(T) in a triple-zeta basis, and MP2 in a quadruple-zeta one, in the DFT code (1 atoms): 4 s on 4 vCPUs (AMD EPYC).", "PBE0-D3(BJ) single points of the two unrelaxed fragments, in the DFT code (17 atoms): 12 s on 4 vCPUs (AMD EPYC)."]}